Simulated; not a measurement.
{"series": "CHNC(CH3)NC* → CH3C(N)NC* + CH*, on the clean faces of conductors", "what_changes": "the face", "about": "These values are gathered from the members' own records, and the series may have further members that aren't given here. A pair of members is compared in the methods that have both. The methods disagree on it if two put it in opposite orders, each by more than any stated margin, and it's otherwise too close to tell if one is within that margin. Signs are counted likewise. A percentage is null where the mean size is within the margin. Agreement between methods doesn't show that they're right.", "quantities": [{"quantity": "the reaction's energy, in eV", "methods_and_checks": ["Plane-wave PAW DFT. rev-vdW-DF2 made the structures and vibrations, from starts that learned potentials proposed, and r²SCAN+rVV10, optB88-vdW and RPBE are single points on those structures. optB88-vdW is close kin to rev-vdW-DF2, so their agreement shows little, and RPBE has no dispersion, so it binds large fragments too weakly. A star marks what is adsorbed. Each fragment is alone in its cell on a clean face, where a film that grows is crowded and rough. Energies are electronic, with no zero-point energy unless they say so. Against 9 binding energies of H, O and small molecules on Ru, Rh and Ir, derived from measurements, the mean absolute error was 0.33 eV (29% of the mean size) in rev-vdW-DF2, 0.49 (43%) in r²SCAN+rVV10, 0.33 (29%) in optB88-vdW and 0.29 (25%) in RPBE. In rev-vdW-DF2, all of them were too strong. RPBE's error is mostly that of NH₃ and two alkanes, which it binds too weakly or not at all. In rev-vdW-DF2, 7 differences between them of over 0.2 eV (0.61 on average) were 25% off, and 100% had the right sign. So rev-vdW-DF2 missed our pass mark (0.2 eV and 25%, with differences under 50% off and 85% right in sign). Trends between faces are barely tested. No measured case had a halogen, a precursor or a large ligand, or was on Mo or a compound."], "members": [{"member": "CoAl(110)", "note": "CH3C(N)NC* has a moment, but r²SCAN+rVV10 would make the whole slab a magnet. So that method ran without spin, and its energy includes rev-vdW-DF2's change with spin, of -0.01 eV. CH3C(N)NC* had the program's warning on its electronic state: unconfirmed state.", "rev-vdW-DF2": -0.6, "r²SCAN+rVV10": -0.65, "optB88-vdW": -0.59, "RPBE": -0.55}, {"member": "Ir(111)", "rev-vdW-DF2": 0.06, "r²SCAN+rVV10": -0.02, "optB88-vdW": 0.11, "RPBE": 0.17}, {"member": "RuAl(110)", "rev-vdW-DF2": -0.26, "r²SCAN+rVV10": -0.35, "optB88-vdW": -0.24, "RPBE": -0.18}], "agreement": {"margin": 0.05, "all methods but RPBE": {"on_each_member's_sign": {"agree": 2, "disagree": 0, "too_close_to_tell": 1}, "on_each_pair's_order": {"agree": 3, "disagree": 0}}, "all methods": {"on_each_member's_sign": {"agree": 2, "disagree": 0, "too_close_to_tell": 1}, "on_each_pair's_order": {"agree": 3, "disagree": 0}}, "r²SCAN+rVV10 against rev-vdW-DF2": {"on_each_member's_sign": {"agree": 2, "disagree": 0, "too_close_to_tell": 1}, "on_each_pair's_order": {"agree": 3, "disagree": 0}, "mean_difference": -0.0733, "mean_absolute_difference_as_percent_of_the_mean_size": 23.9, "mean_absolute_difference_in_changes_between_members_as_percent_of_their_mean_size": 6.1}, "optB88-vdW against rev-vdW-DF2": {"on_each_member's_sign": {"agree": 3, "disagree": 0}, "on_each_pair's_order": {"agree": 3, "disagree": 0}, "mean_difference": 0.0267, "mean_absolute_difference_as_percent_of_the_mean_size": 8.7, "mean_absolute_difference_in_changes_between_members_as_percent_of_their_mean_size": 6.1}, "RPBE against rev-vdW-DF2": {"on_each_member's_sign": {"agree": 3, "disagree": 0}, "on_each_pair's_order": {"agree": 3, "disagree": 0}, "mean_difference": 0.08, "mean_absolute_difference_as_percent_of_the_mean_size": 26.1, "mean_absolute_difference_in_changes_between_members_as_percent_of_their_mean_size": 9.1}}}, {"quantity": "the barrier, as the rise from the reactants to the highest of them, the top and the products, in eV", "methods_and_checks": ["Plane-wave PAW DFT. rev-vdW-DF2 made the structures and vibrations, from starts that learned potentials proposed, and r²SCAN+rVV10, optB88-vdW and RPBE are single points on those structures. optB88-vdW is close kin to rev-vdW-DF2, so their agreement shows little, and RPBE has no dispersion, so it binds large fragments too weakly. A star marks what is adsorbed. Each fragment is alone in its cell on a clean face, where a film that grows is crowded and rough. Energies are electronic, with no zero-point energy unless they say so. Against 15 barriers of small molecules on Ru, Rh, Ir and NiAl, derived from measurements (three are those of functionals that match molecular beams, one of them RPBE), the mean absolute error was 0.41 eV (46% of the mean size) in rev-vdW-DF2, 0.50 (55%) in r²SCAN+rVV10, 0.35 (39%) in optB88-vdW and 0.16 (18%) in RPBE. On average rev-vdW-DF2 put the 7 from the gas 0.56 eV (77%) too low, the 5 splittings on the surface 0.29 eV (31%) too low and the 3 recombinations 0.28 eV (22%) too high. In rev-vdW-DF2, 29 differences between them of over 0.2 eV (0.87 on average) were 58% off, and 86% had the right sign. So rev-vdW-DF2 missed our pass mark (0.2 eV and 25%, with differences under 50% off and 85% right in sign). RPBE met it. Trends between faces are barely tested. No measured case had a halogen, a precursor or a large ligand, or was on Mo or a silicide."], "members": [{"member": "CoAl(110)", "note": "CH3C(N)NC* has a moment, but r²SCAN+rVV10 would make the whole slab a magnet. So that method ran without spin, and its energy includes rev-vdW-DF2's change with spin, of -0.01 eV. CH3C(N)NC* had the program's warning on its electronic state: unconfirmed state.", "rev-vdW-DF2": 0.96, "r²SCAN+rVV10": 1.02, "optB88-vdW": 0.95, "RPBE": 1.14}, {"member": "Ir(111)", "rev-vdW-DF2": 1.51, "r²SCAN+rVV10": 1.55, "optB88-vdW": 1.5, "RPBE": 1.45}, {"member": "RuAl(110)", "rev-vdW-DF2": 1.14, "r²SCAN+rVV10": 1.17, "optB88-vdW": 1.13, "RPBE": 1.2}], "agreement": {"margin": 0.05, "all methods but RPBE": {"on_each_member's_sign": {"agree": 3, "disagree": 0}, "on_each_pair's_order": {"agree": 3, "disagree": 0}}, "all methods": {"on_each_member's_sign": {"agree": 3, "disagree": 0}, "on_each_pair's_order": {"agree": 3, "disagree": 0}}, "r²SCAN+rVV10 against rev-vdW-DF2": {"on_each_member's_sign": {"agree": 3, "disagree": 0}, "on_each_pair's_order": {"agree": 3, "disagree": 0}, "mean_difference": 0.0433, "mean_absolute_difference_as_percent_of_the_mean_size": 3.6, "mean_absolute_difference_in_changes_between_members_as_percent_of_their_mean_size": 5.5}, "optB88-vdW against rev-vdW-DF2": {"on_each_member's_sign": {"agree": 3, "disagree": 0}, "on_each_pair's_order": {"agree": 3, "disagree": 0}, "mean_difference": -0.01, "mean_absolute_difference_as_percent_of_the_mean_size": 0.8, "mean_absolute_difference_in_changes_between_members_as_percent_of_their_mean_size": 0.0}, "RPBE against rev-vdW-DF2": {"on_each_member's_sign": {"agree": 3, "disagree": 0}, "on_each_pair's_order": {"agree": 3, "disagree": 0}, "mean_difference": 0.06, "mean_absolute_difference_as_percent_of_the_mean_size": 8.3, "mean_absolute_difference_in_changes_between_members_as_percent_of_their_mean_size": 43.6}}}]}